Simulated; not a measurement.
{"formula": "Ti4GeN3", "space_group": "P6_3/mmc", "property": "band gap", "method": {"name": "HSE06, without phonons or spin–orbit coupling", "program": "dft", "known_error": "In our tests HSE06 closed several narrow gaps, of up to 0.3 eV, and an optical one of 0.75 eV. A zero can also be false where the real crystal has a lower symmetry."}, "notes": ["The calculation keeps the crystal's symmetry, so it could miss a gap that needs orbitals or charges to order, or atoms to pair."], "values": {"band_gap_eV": 0.0}, "structure": {"cell": {"a": 3.008, "c": 22.652}, "sites": [["Ti", "4e", 0, 0, 0.1582], ["Ti", "4f", "1/3", "2/3", 0.055], ["Ge", "2c", "1/3", "2/3", 0.25], ["N", "2a", 0, 0, 0], ["N", "4f", "1/3", "2/3", 0.6078]], "relaxed_in": "r²SCAN", "starting_structure": "a calculated one, made by putting other elements into a structure from the Materials Project or the Crystallography Open Database and relaxing it with the learned potential PET-OMat"}, "ground_state": {"method": "r²SCAN", "program": "dft", "energy_above_hull_meV_per_atom": 10, "band_gap_eV": 0.0, "magnetic_order": "none"}, "run_times": {"this_property": ["HSE06 single point with band energies (16 atoms, 162 k-points, bands at 6 k-points): 3.7 min on 16 vCPUs (AMD EPYC).", "HSE06 single point (16 atoms, 162 k-points): 51 s on 16 vCPUs (AMD EPYC).", "Together these used 73 vCPU-minutes."]}}